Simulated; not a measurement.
{"formula": "Ba8Ag2Au", "space_group": "C2/m", "property": "magnetic ground state among collinear orders", "method": {"name": "r²SCAN", "program": "dft", "known_error": "On metals with no moment on V to Ni or in an f shell in our tests, it told rightly whether a magnet has a net moment or is an antiferromagnet in 4 of 7, gave moments to 7 of 18 that have no magnetic order, and made weak magnets' moments several times too large. Its competing phases and elements may have used any of our builds. Put on one zero, their energies agreed within 0.13 meV per atom in nine of ten, but about one magnetic run in fifty ended in another state."}, "notes": ["The values with spin–orbit coupling rest on a further run, with no atom moved and the spins started along c. All the others leave it out.", "The polarisation is averaged over about 0.1 eV.", "r²SCAN can give a metal moments that are too large, or that the real one lacks, and can choose the wrong order."], "caution": "Some of these results are doubtful; see the notes after them.", "values": {"magnetic_order": "ferromagnetic", "kind_of_order_is_decided_in_this_method": false, "net_moment_μB_per_formula_unit": 0.56, "magnetisation_T": 0.011, "spin_polarisation_at_fermi_level_percent": 5, "with_spin_orbit": {"net_spin_moment_μB_per_formula_unit": 0.67}, "without_it_on_the_same_k_points": {"net_spin_moment_μB_per_formula_unit": 0.71}, "list_of_orders": [{"order": "weak moments", "energy_meV_per_magnetic_atom": -34}, {"order": "parallel spins", "energy_meV_per_magnetic_atom": -27}, {"order": "no moments", "energy_meV_per_magnetic_atom": 0}]}, "structure": {"cell": {"a": 14.754, "b": 10.092, "c": 8.113, "beta": 108.33}, "sites": [["Ba", "4i", 0.126, 0, 0.7376], ["Ba", "4i", 0.4219, 0, 0.2343], ["Ba", "8j", 0.1491, 0.2131, 0.2414], ["Ag", "4i", 0.3077, 0, 0.5362], ["Au", "2a", 0, 0, 0]], "relaxed_in": "r²SCAN", "starting_structure": "a calculated one from the Alexandria database"}, "ground_state": {"method": "r²SCAN", "program": "dft", "energy_above_hull_meV_per_atom": 28}, "notes_on_the_results": {"notes": ["By their coarse meshes of k-points, the list's energies can be several meV off.", "The magnetic order is undecided, since the lowest states are too close to rank with confidence. One of them has opposed spins and no net moment, and the values are for another. The moment lies between the atoms.", "No state is clearly lower than this one, of those found from eight collinear starts. The list's distances and energies, per Ag, are from rougher runs with fewer k-points, on the structure relaxed from parallel spins. With the two compared states relaxed and with the full k-points, the best other state lies 0.9 meV per Ag higher. Most of the moment lies outside the spheres of the atoms that count as magnetic, so these energies aren't couplings between those atoms' spins. One rougher run, whose opposed spins are slight within the atomic spheres, ended level with parallel spins, and isn't counted among the other states."]}}